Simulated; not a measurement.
{"formula": "Tl3Bi2ScTe6", "space_group": "C2/m", "property": "refractive index and optical absorption", "method": {"name": "r²SCAN with spin–orbit coupling, by independent particles, with the shift that would give HSE06's gap without the coupling, and without excitons, local fields or phonons", "program": "dft", "known_error": "In our tests it missed 15 measured gaps of compounds of Tl, Pb or Bi by 0.4 eV on average, mostly too low, and eight refractive indices were 4% too high."}, "notes": ["Each transition is smeared by 0.1 eV, which limits how well an onset is placed.", "The remaining notes are on the crystal's structure and ground state.", "The ground state's two gaps alone don't show whether spin–orbit coupling has inverted the bands.", "Without spin–orbit coupling, the gap in r²SCAN+rVV10 of a compound of Pb, Bi or Po can be far wider than the real one, as it is in PbTe and Bi₂Te₃.", "With spin–orbit coupling a gap in r²SCAN+rVV10 is usually too narrow, unless the bands are inverted, so it needn't be nearer the real one than the gap without."], "values": {"refractive_index_at_long_wavelengths": 4.61, "electronic_permittivity": 21.2, "refractive_index_at_589_nm": 4.39, "refractive_index_at_589_nm_by_polarisation": {"at 29° from a": 4.1, "along b": 4.51, "at 47° from c": 4.59}, "birefringence_at_long_wavelengths": 0.055, "birefringence_at_589_nm": 0.494, "abbe_number": null, "onset_of_direct_absorption_at_1_per_μm_eV": 0.66, "onset_above_band_gap_eV": 0.39, "onset_of_direct_absorption_at_10_per_μm_eV": 1.28, "direct_absorption_at_589_nm_per_μm": 62, "efficiency_of_an_ideal_solar_cell_0.5_μm_thick_by_direct_absorption_percent": 3.2}, "structure": {"cell": {"a": 7.68, "b": 13.301, "c": 8.305, "beta": 107.93}, "sites": [["Tl", "2a", 0, 0, 0], ["Tl", "4g", 0, 0.3283, 0], ["Bi", "4h", 0, 0.1656, 0.5], ["Sc", "2d", 0, 0.5, 0.5], ["Te", "4i", 0.2563, 0, 0.7178], ["Te", "8j", 0.2298, 0.3415, 0.7154]], "relaxed_in": "r²SCAN+rVV10", "starting_structure": "a calculated one from the Alexandria database"}, "ground_state": {"method": "r²SCAN+rVV10", "program": "dft", "energy_above_hull_meV_per_atom": 4, "magnetic_order": "none"}, "notes_on_the_results": {"notes": ["Every transition is moved up by 0.20 eV, which without the coupling would make the least direct gap 1.34 eV, as in HSE06. The coupling narrows r²SCAN's least direct gap by 0.68 eV, to 0.46 eV, which the shift makes 0.66 eV. It narrows r²SCAN's band gap by 0.74 eV, and the same change turns the 1.01 eV in HSE06 into 0.27 eV.", "The polarisations' onsets lie close together: their spread, from where one reaches 1 per μm to where all do, is 0.02 eV.", "Up to 8 eV, the mean ε₂, smoothed by 0.1 eV, has peaks of 27 at 1.8 eV and 25 at 2.7 eV.", "Light of 589 nm lies above the direct gap, so the index there is the real part of a complex one, which we haven't tested and which can change fast with the wavelength. The mean index doesn't rise from 656 nm to 486, where it is 4.92 and 4.13, so it has no Abbe number.", "Sunlight (AM1.5G) offers 69.0 mA/cm² above the band gap of 0.27 eV, of which a film 500 nm thick on a mirror, with no reflection at its front, absorbs 59.9 by direct transitions. With only the radiative loss of a perfect absorber with that gap, a film's efficiency would be 3.2%.", "Without the coupling, by the same functional and shift, absorption would reach 1 per μm at 1.38 eV, which is 0.37 eV above its band gap of 1.01 eV; the spread between polarisations would be 0.16 eV; at 589 nm the absorption would be 31 per μm and the index 6.60; a film's efficiency would be 21.6%."]}, "run_times": {"this_property": ["r²SCAN single point, 2 runs (12 atoms): 5 s (3×3×3 k-mesh) and 12 s (100 k-points) on 4 vCPUs (AMD EPYC).", "r²SCAN single point with band energies, 2 runs (12 atoms, 63 k-points): 17 s (bands at 118 k-points) and 17 s (bands at 44 k-points) on 16 vCPUs (Intel Xeon).", "r²SCAN single point with band energies (12 atoms, 63 k-points, bands at 10 k-points): 11 s on 4 vCPUs (AMD EPYC).", "HSE06 single point with band energies (12 atoms, 36 k-points, bands at 6 k-points): 49 s on 16 vCPUs (Intel Xeon).", "r²SCAN+SOC single point with band energies (12 atoms, 36 k-points, with a search for the band edges over many further k-points): 31 s on 16 vCPUs (Intel Xeon).", "r²SCAN+SOC ground state and band symmetries (12 atoms, 4×4×4 k-mesh): 2.4 min on 16 vCPUs (Intel Xeon).", "r²SCAN+SOC single point with independent-particle optics (12 atoms, 84 k-points, 672-point k-mesh for the optics, 326 bands): 16 min on 16 vCPUs (Intel Xeon).", "r²SCAN single point with independent-particle optics (12 atoms, 84 k-points, 672-point k-mesh for the optics, 163 bands): 99 s on 16 vCPUs (Intel Xeon).", "r²SCAN single point with independent-particle optics (12 atoms, 100 k-points, 163 bands, k·p interpolation between the k-points): 73 s on 4 vCPUs (AMD EPYC).", "Together these used 6.0 vCPU-hours."]}}